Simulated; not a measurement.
{"property": "hyperfine couplings of a paramagnetic defect, as ESR and ENDOR would see them", "host": "α-Al₂O₃", "formula": "Al2O3", "defect": "Ca on a site of Al next to F on a site of O", "symbol": "Ca_Al–F_O", "charge": 1, "spin_S": "1/2", "method": "Every coupling is calculated by DFT, and not measured, in the plane-wave PAW program VASP 6.6.1 (a patched build), with the tensors as in Szász, Hornos, Marsman and Gali (Phys. Rev. B 88, 075202). Each is under its method's name: the screened hybrid HSE06; DD-PBE0, an unscreened hybrid with a share of 1/ε∞ = 0.322 of exact exchange (with ε∞ from r²SCAN in our DFT code); the meta-GGA r²SCAN; or the GGA PBEsol. With less exact exchange a trapped carrier tends to spread further. The cell has 190 sites, on r²SCAN's lattice from our DFT code, with the Γ point alone, a cutoff of 400 eV and the PAW files Al_GW, Ca_sv_GW, F and O. The starting structure and the spin came from an earlier search over sites, shapes and spins, in r²SCAN and HSE06 in our DFT code. HSE06 relaxed it at that spin, aiming at forces under 0.05 eV/Å. Each method was then made self-consistent at that one structure and spin, from HSE06's orbitals. The contact term includes VASP's perturbative term for the core's polarisation at F and O, which VASP finds with a GGA's potential in every method. It leaves out the frozen core's polarisation at Al and Ca. The calculation is scalar-relativistic, with no spin–orbit coupling, and so has no g shift and no orbital term. It has no vibrations either. Nuclear spins, moments and abundances are from EasySpin's table, after Stone (IAEA INDC(NDS)-0658 and 0650).", "lab_check": "For nuclei other than transition-metal guests' own, the method passed its check against 73 measured couplings of 45 centres: HSE06's median error in a coupling's size was 7%, with 65 within 30%. DD-PBE0's was 7%, r²SCAN's 10% and PBEsol's 19%. HSE06's median error in 16 measured quadrupole couplings' sizes was 8%, and 58 of 71 centres had the point group of their source's model. Signs weren't checked, and many of the measured values were read from abstracts or from others' tables. Another 8 measured centres have no finished calculation.", "known_error": "In tests in HSE06 on a few centres, the largest coupling of the atom with the most spin changed by up to 7% in a cell twice as large (5 centres, in SiC, AlN, Si₃N₄ and HfO₂), by up to 3% with a higher cutoff and finer grids (9 centres), and by under 1% when relaxed further (10). In the first two of those tests, weaker couplings changed by up to 11% and 6%. All of those were at the Γ point. For five more centres in smaller cells of InGaZnO₄, In₂O₃ and ZnO, three of them at a mean-value point, the higher cutoff and finer grids changed none by over 4%. In narrower gaps the spin reaches further, and the errors are larger: for Se⁺ in Si, in PBEsol, 512 sites on a mesh changed the nearest Si's coupling by about 20%, and a weaker one by over a factor of two. Each PAW file was tested on a few small radicals or free ions, against all-electron X2C in PySCF in the same functional, with the coupling's operator by our own code. Each isotope below has VASP's error in a for the worst test with s-like spin, and for the worst with pure p or d spin, whose a comes from polarisation alone, where there was such a test. Those errors are percentages of the all-electron HSE06 value, and a positive one lies on the side away from zero. With p or d spin, much of r²SCAN's and PBEsol's difference from HSE06 in a is this error in the core's treatment, so b and the atoms' spins compare the functionals more fairly. The field gradients weren't tested in that way. Quadrupole couplings of B, Zn, Ga, Ge and In may be somewhat off. Searching 61 defects again, with three times the random moves, found a lower state at 7 of their 183 stable charges (4%).", "definitions": "Couplings are for H = S·A·I, with the state's whole spin S, and include the sign of the isotope's magnetic moment. The isotropic part a is the contact term. The axial part b is half of the dipolar principal value of largest size, so an axial tensor has a + 2b along its axis and a − b across it. At g = 2, 28.0 MHz splits a line by 1 mT. Vzz is the electric field gradient's principal value of largest size, and η is |Vxx − Vyy|/|Vzz|. In the methods other than HSE06, b and Vzz are from the principal values whose axes lie nearest to HSE06's. An atom's spin is the net spin, in electrons, of all the space that is nearer to it than to any other atom, so a vacancy's is shared among its neighbours. The parts by angular momentum are those within its PAW sphere, which misses much of a diffuse orbital and can take in some of a neighbour's. Places are in Å from the defect's middle. They and the axes are in the Cartesian frame of the primitive cell below. A small v is a vacancy.", "notes": ["The quadrupole coupling of Al may be somewhat too small, through its PAW file."], "structure_in_HSE06": {"in_words": "One F lies 0.31 Å from a 4-fold site of O, with 3 Al at 1.83 to 2.17 Å, 1 Ca at 2.10 Å and 1 O at 2.36 Å. One Ca lies on a 6-fold site of Al, with 5 O at 2.07 to 2.30 Å and 1 F at 2.10 Å. Those two atoms are 2.10 Å apart.", "atoms_as_element_x_y_z_spin": ["F -0.47 -0.88 0.32 0.00", "Ca 0.47 0.88 -0.32 0.01", "Al 0.59 -2.10 1.20 0.00", "Al -1.95 -0.63 1.63 0.00", "O 2.43 0.66 0.31 0.00", "O -0.39 2.73 0.31 0.43", "Al -1.99 -0.59 -1.20 0.00", "O 1.23 2.15 -2.00 0.00", "O -1.05 0.75 -1.99 0.00", "O 1.28 -0.51 -1.96 0.01", "O -2.63 -1.83 0.25 0.00", "O -0.96 -1.97 2.44 0.00", "O -2.52 0.67 0.23 0.00", "O -0.22 -3.47 0.28 0.00", "O -0.27 4.85 0.17 0.49"]}, "spin_on_all_atoms_by_element": {"HSE06": {"Al": -0.01, "Ca": 0.01, "F": 0.0, "O": 1.0}, "DD-PBE0": {"Al": -0.02, "Ca": 0.01, "F": 0.0, "O": 1.0}, "r²SCAN": {"Al": -0.01, "Ca": 0.01, "F": 0.0, "O": 1.0}, "PBEsol": {"Al": -0.01, "Ca": 0.01, "F": 0.0, "O": 0.99}}, "isotopes": {"⁴³Ca": {"I": "7/2", "γ/2π_MHz/T": -2.869, "Q_barn": -0.0408, "natural_abundance_percent": 0.135, "tests_on_radicals": {"with s-like spin": {"all_electron_a_in_HSE06_MHz": -299, "VASP's_error_percent": {"HSE06": 2, "r²SCAN": 3, "PBEsol": 3}}, "VASP's_error_in_b_in_HSE06_percent": -3}}, "¹⁹F": {"I": "1/2", "γ/2π_MHz/T": 40.078, "natural_abundance_percent": 100.0, "tests_on_radicals": {"with s-like spin": {"all_electron_a_in_HSE06_MHz": 999, "VASP's_error_percent": {"HSE06": -1, "r²SCAN": 7, "PBEsol": 0}}, "with pure p spin": {"all_electron_a_in_HSE06_MHz": 153, "VASP's_error_percent": {"HSE06": 32, "r²SCAN": 205, "PBEsol": 59}}, "VASP's_error_in_b_in_HSE06_percent": 1}}, "¹⁷O": {"I": "5/2", "γ/2π_MHz/T": -5.774, "Q_barn": -0.0256, "natural_abundance_percent": 0.038, "tests_on_radicals": {"with s-like spin": {"all_electron_a_in_HSE06_MHz": -275, "VASP's_error_percent": {"HSE06": 3, "r²SCAN": 15, "PBEsol": 6}}, "with pure p spin": {"all_electron_a_in_HSE06_MHz": -58.8, "VASP's_error_percent": {"HSE06": 5, "r²SCAN": 69, "PBEsol": 19}}, "VASP's_error_in_b_in_HSE06_percent": 2}}, "²⁷Al": {"I": "5/2", "γ/2π_MHz/T": 11.103, "Q_barn": 0.1466, "natural_abundance_percent": 100.0, "tests_on_radicals": {"with s-like spin": {"all_electron_a_in_HSE06_MHz": 640, "VASP's_error_percent": {"HSE06": -1, "r²SCAN": -5, "PBEsol": 0}}, "with pure p spin": {"all_electron_a_in_HSE06_MHz": -118, "VASP's_error_percent": {"HSE06": 4, "r²SCAN": 11, "PBEsol": -4}}, "VASP's_error_in_b_in_HSE06_percent": 0}}}, "about_the_shells": "No symmetry was imposed on the runs. The approximate point group has those of the crystal's operations that keep the nearby atoms within 0.07 Å (0.2 Å in a flexible network, if its bonds match), and the main spins and their couplings within 15%, in HSE06 or on a mesh if one was run. Spins and tensors are averaged over it, since the supercell and its k-point often have less symmetry than the defect. Where they split like nuclei by more than that, the group found is too low. A shell is the nuclei of one element that lie about as far from the defect's middle and whose principal values match within about 5% of the largest, by symmetry or by chance. Its values are their mean, and its place, neighbours and axis are those of one of them. Only the defect's own atoms, those with the most spin and the most strongly coupled are given, and none that lies nearly as close to the defect's image in the next cell. The values are for one frozen structure, whose spin can be gathered on fewer atoms than ESR finds. A real centre that hops or tunnels between like distortions shows their average, and one on another of the host's sites may differ.", "approximate_point_group": "C1", "shells": [{"nucleus": "⁴³Ca", "count": 1, "role": "the defect's own", "place_Å": "0.47 0.88 -0.32", "from_the_nearest_atom_with_the_most_spin_Å": 4.06, "neighbours": "5 O at 2.07 to 2.30 Å and 1 F at 2.10 Å", "spin_on_each_atom": {"HSE06": 0.014, "DD-PBE0": 0.013, "r²SCAN": 0.013, "PBEsol": 0.014}, "spin_in_its_sphere_in_HSE06": {"s": 0.003, "p": 0.006, "d": 0.007}, "isotropic_a_MHz": {"HSE06": -11.8, "DD-PBE0": -12.4, "r²SCAN": -10.2, "PBEsol": -6.81}, "axial_b_MHz": {"HSE06": -3.55, "DD-PBE0": -3.42, "r²SCAN": -3.87, "PBEsol": -4.1}, "principal_values_in_HSE06_MHz": [-18.9, -8.29, -8.28], "axis_of_b_in_HSE06": "-0.46 0.80 0.39", "quadrupole_coupling_eQVzz/h_MHz": {"HSE06": 3.47, "DD-PBE0": 3.47, "r²SCAN": 3.45, "PBEsol": 3.47}, "η_in_HSE06": 0.98}, {"nucleus": "¹⁹F", "count": 1, "role": "the defect's own", "place_Å": "-0.47 -0.88 0.32", "from_the_nearest_atom_with_the_most_spin_Å": 5.73, "neighbours": "2 Al at 1.83 to 1.99 Å and 1 Ca at 2.10 Å", "spin_on_each_atom": {"HSE06": 0.0, "DD-PBE0": 0.0, "r²SCAN": 0.0, "PBEsol": 0.0}, "isotropic_a_MHz": {"HSE06": -0.81, "DD-PBE0": -0.81, "r²SCAN": -1.03, "PBEsol": -0.96}, "core's_part_of_a_in_HSE06_MHz": 0.04, "axial_b_MHz": {"HSE06": 0.88, "DD-PBE0": 0.9, "r²SCAN": 0.81, "PBEsol": 0.75}, "principal_values_in_HSE06_MHz": [-1.93, -1.46, 0.95], "axis_of_b_in_HSE06": "0.03 1.00 -0.02"}, {"nucleus": "¹⁷O", "count": 1, "role": "the one with the most spin in HSE06", "place_Å": "-0.27 4.85 0.17", "neighbours": "4 Al at 1.87 to 2.17 Å and 1 O at 2.12 Å", "spin_on_each_atom": {"HSE06": 0.488, "DD-PBE0": 0.505, "r²SCAN": 0.439, "PBEsol": 0.388}, "spin_in_its_sphere_in_HSE06": {"s": 0.011, "p": 0.418}, "isotropic_a_MHz": {"HSE06": -60.1, "DD-PBE0": -66.5, "r²SCAN": -77.9, "PBEsol": -35.5}, "core's_part_of_a_in_HSE06_MHz": 67.7, "axial_b_MHz": {"HSE06": -80.5, "DD-PBE0": -83.4, "r²SCAN": -72.7, "PBEsol": -62.4}, "principal_values_in_HSE06_MHz": [-221, 20.5, 20.3], "axis_of_b_in_HSE06": "0.09 0.94 -0.33", "quadrupole_coupling_eQVzz/h_MHz": {"HSE06": -8.36, "DD-PBE0": -8.77, "r²SCAN": -7.22, "PBEsol": -5.95}, "η_in_HSE06": 0.4}, {"nucleus": "¹⁷O", "count": 1, "place_Å": "-0.39 2.73 0.31", "from_the_nearest_atom_with_the_most_spin_Å": 2.12, "neighbours": "3 Al at 1.86 to 1.95 Å, 1 O at 2.12 Å and 1 Ca at 2.13 Å", "spin_on_each_atom": {"HSE06": 0.428, "DD-PBE0": 0.434, "r²SCAN": 0.403, "PBEsol": 0.362}, "spin_in_its_sphere_in_HSE06": {"s": 0.011, "p": 0.369}, "isotropic_a_MHz": {"HSE06": -69.7, "DD-PBE0": -75.9, "r²SCAN": -83.0, "PBEsol": -45.5}, "core's_part_of_a_in_HSE06_MHz": 59.8, "axial_b_MHz": {"HSE06": -71.7, "DD-PBE0": -73.1, "r²SCAN": -67.4, "PBEsol": -58.6}, "principal_values_in_HSE06_MHz": [-213, 2.3, 1.75], "axis_of_b_in_HSE06": "-0.19 0.98 -0.02", "quadrupole_coupling_eQVzz/h_MHz": {"HSE06": -6.63, "DD-PBE0": -6.85, "r²SCAN": -5.85, "PBEsol": -4.76}, "η_in_HSE06": 0.25}, {"nucleus": "²⁷Al", "count": 1, "place_Å": "0.55 3.55 1.70", "from_the_nearest_atom_with_the_most_spin_Å": 2.17, "neighbours": "6 O at 1.80 to 2.17 Å", "spin_on_each_atom": {"HSE06": -0.007, "DD-PBE0": -0.008, "r²SCAN": -0.005, "PBEsol": -0.002}, "spin_in_its_sphere_in_HSE06": {"s": -0.003, "p": -0.004, "d": -0.001}, "isotropic_a_MHz": {"HSE06": -23.4, "DD-PBE0": -26.1, "r²SCAN": -18.0, "PBEsol": -14.0}, "axial_b_MHz": {"HSE06": 0.47, "DD-PBE0": 0.56, "r²SCAN": 0.32, "PBEsol": 0.06}, "principal_values_in_HSE06_MHz": [-24.2, -23.5, -22.4], "axis_of_b_in_HSE06": "0.38 0.77 0.51", "quadrupole_coupling_eQVzz/h_MHz": {"HSE06": -6.75, "DD-PBE0": -6.74, "r²SCAN": -6.67, "PBEsol": -6.82}, "η_in_HSE06": 0.71}, {"nucleus": "²⁷Al", "count": 1, "place_Å": "0.52 3.60 -1.18", "from_the_nearest_atom_with_the_most_spin_Å": 2.0, "neighbours": "6 O at 1.80 to 2.03 Å", "spin_on_each_atom": {"HSE06": -0.007, "DD-PBE0": -0.008, "r²SCAN": -0.006, "PBEsol": -0.005}, "spin_in_its_sphere_in_HSE06": {"s": -0.002, "p": -0.003, "d": -0.002}, "isotropic_a_MHz": {"HSE06": -14.5, "DD-PBE0": -15.7, "r²SCAN": -12.4, "PBEsol": -11.5}, "axial_b_MHz": {"HSE06": -0.57, "DD-PBE0": -0.54, "r²SCAN": -0.53, "PBEsol": -0.57}, "principal_values_in_HSE06_MHz": [-15.7, -14.5, -13.5], "quadrupole_coupling_eQVzz/h_MHz": {"HSE06": 5.06, "DD-PBE0": 5.1, "r²SCAN": 4.87, "PBEsol": 4.92}, "η_in_HSE06": 0.36}, {"nucleus": "²⁷Al", "count": 1, "place_Å": "-1.96 4.92 -0.64", "from_the_nearest_atom_with_the_most_spin_Å": 1.87, "neighbours": "6 O at 1.85 to 1.97 Å", "spin_on_each_atom": {"HSE06": -0.004, "DD-PBE0": -0.005, "r²SCAN": -0.004, "PBEsol": -0.003}, "spin_in_its_sphere_in_HSE06": {"s": -0.001, "p": -0.003, "d": -0.001}, "isotropic_a_MHz": {"HSE06": -11.8, "DD-PBE0": -12.3, "r²SCAN": -11.4, "PBEsol": -9.76}, "axial_b_MHz": {"HSE06": 0.76, "DD-PBE0": 0.75, "r²SCAN": 0.65, "PBEsol": 0.61}, "principal_values_in_HSE06_MHz": [-12.9, -12.2, -10.3], "axis_of_b_in_HSE06": "0.86 -0.31 0.41", "quadrupole_coupling_eQVzz/h_MHz": {"HSE06": 1.26, "DD-PBE0": 1.24, "r²SCAN": 1.31, "PBEsol": 1.44}, "η_in_HSE06": 0.63}, {"nucleus": "²⁷Al", "count": 1, "place_Å": "-1.97 2.23 1.15", "from_the_nearest_atom_with_the_most_spin_Å": 3.28, "neighbours": "6 O at 1.83 to 1.98 Å", "spin_on_each_atom": {"HSE06": -0.002, "DD-PBE0": -0.002, "r²SCAN": -0.002, "PBEsol": -0.001}, "spin_in_its_sphere_in_HSE06": {"s": -0.001, "p": -0.002}, "isotropic_a_MHz": {"HSE06": -10.7, "DD-PBE0": -10.9, "r²SCAN": -11.2, "PBEsol": -9.04}, "axial_b_MHz": {"HSE06": 0.92, "DD-PBE0": 0.9, "r²SCAN": 0.8, "PBEsol": 0.78}, "principal_values_in_HSE06_MHz": [-11.7, -11.5, -8.84], "axis_of_b_in_HSE06": "0.81 0.42 -0.42", "quadrupole_coupling_eQVzz/h_MHz": {"HSE06": 3.42, "DD-PBE0": 3.43, "r²SCAN": 3.37, "PBEsol": 3.49}, "η_in_HSE06": 0.52}], "agreement_between_methods": {"about": "Each is against HSE06. The overlap is 1 − Σ|s − s′|/Σ(|s| + |s′|) over all atoms, and is 1 where their spins are the same. The counts and the mean are over the shells above that have a principal value of 5 MHz or more in HSE06, and the mean is of the changes' sizes, in the principal value whose axis lies nearest to that of HSE06's largest.", "DD-PBE0": {"overlap_of_the_atoms'_spins": 0.98, "shells_with_the_same_sign_of_a": "7 of 7", "same_strongest_shell": true, "mean_change_in_the_largest_principal_value_percent": 5}, "r²SCAN": {"overlap_of_the_atoms'_spins": 0.93, "shells_with_the_same_sign_of_a": "7 of 7", "same_strongest_shell": true, "mean_change_in_the_largest_principal_value_percent": 7}, "PBEsol": {"overlap_of_the_atoms'_spins": 0.84, "shells_with_the_same_sign_of_a": "7 of 7", "same_strongest_shell": false, "mean_change_in_the_largest_principal_value_percent": 23}}, "host_crystal": {"space_group": "R-3c", "primitive_cell_Å": ["-4.7596 0.0000 0.0000", "2.3798 -4.1219 0.0000", "-2.3798 1.3740 4.3321"], "supercell_matrix": [[-2, -3, -1], [0, 2, -1], [3, 0, -1]], "nearest_image_Å": 12.7}, "run_times": ["a rough start in PBEsol or PBEsol+U, an HSE06 relaxation, and the couplings in HSE06 and then in the three other methods, in VASP (190 atoms): 5,488 s on 16 vCPUs (AMD EPYC)."]}